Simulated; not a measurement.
{"step": "Al(CH3CH(CH2)CH3)3Cl* → Al(CH3CH(CH2)CH3)2Cl* + CH3CH(CH2)CH3*", "abbreviations": {"CH3CH(CH2)CH3": "isobutyl, C4H9"}, "face": "RhAl(110)", "about": "Part of a network of reactions for the thermal atomic layer deposition of RhAl on itself. The slab was cut from the crystal at rev-vdW-DF2's lattice (a = 2.990 Å), and is 6.4 Å thick, with its lowest 50% of atoms held and Al and Rh outermost. In rev-vdW-DF2 it had the lowest surface energy of 8 endings of 5 low-index faces that aren't polar, each in its smallest cell, at chemical potentials midway between those of the film's equilibria with its two neighbouring solids. In rev-vdW-DF2's tests of this slab with Cl, CO and an adatom, a finer k-mesh than the energies' moved an energy of adsorption by up to 0.04 eV (2.3%), a wider cell (where the site was the same) by 0.009 eV (0.5%), and more held layers by 0.06 eV (3.7%), where the percentages are of those energies' mean size.", "method": "Plane-wave PAW DFT in our DFT code. rev-vdW-DF2 made the structures and vibrations, from starts that learned potentials proposed, and r²SCAN+rVV10, optB88-vdW and RPBE are single points on those structures. optB88-vdW is close kin to rev-vdW-DF2, so their agreement shows little, and RPBE has no dispersion, so it binds large fragments too weakly. A star marks what is adsorbed. Each fragment is alone in its cell on a clean face, where a film that grows is crowded and rough. Energies are electronic, with no zero-point energy unless they say so. The slab is Al56Rh56, with its lowest 56 atoms held, in a cell of 1.77 nm² by 27.5 Å, with a dipole correction. Its k-mesh is 2×2 shifted for structures and 2×2 shifted for energies, which are extrapolated from a Gaussian smearing of 0.2 eV. Each energy had a search for lower electronic states. rev-vdW-DF2's also tested for a magnet, and the other methods have spin only where it found one. Wavenumbers are with the slab held still, so by the reduced mass the stretch of a bond to one of its atoms is too low, by up to about half where that atom is much the lighter. Reactants and products are each at their lowest found, and apart, from runs that aren't among those timed here. Atoms count as bonded within 1.22 times the sum of their covalent radii plus 0.1 Å, and hollows of different stacking aren't told apart.", "search": "The learned potential PET-MAD began 18 scans and 40 guesses with the bonds half made, and refined the lowest, which it also tried at 24 other places. Another learned potential climbed from 32 copies of the lowest tops. A saddle from a separate search was tried too. DFT tried 4 of the lowest paths, and a lower one may exist. Moves between sites and conformers are taken to be faster than the step. One calculator jumped between all these structures, which is the likely cause of any warning on its trajectory's energy.", "known_errors": ["Against 15 barriers of small molecules on Ru, Rh, Ir and NiAl, derived from measurements (three are those of functionals that match molecular beams, one of them RPBE), the mean absolute error was 0.41 eV (46% of the mean size) in rev-vdW-DF2, 0.50 (55%) in r²SCAN+rVV10, 0.35 (39%) in optB88-vdW and 0.16 (18%) in RPBE. On average rev-vdW-DF2 put the 7 from the gas 0.56 eV (77%) too low, the 5 splittings on the surface 0.29 eV (31%) too low and the 3 recombinations 0.28 eV (22%) too high. In rev-vdW-DF2, 29 differences between them of over 0.2 eV (0.87 on average) were 58% off, and 86% had the right sign. So rev-vdW-DF2 missed our pass mark (0.2 eV and 25%, with differences under 50% off and 85% right in sign). RPBE met it. Trends between faces are barely tested. No measured case had a halogen, a precursor or a large ligand, or was on Mo or a silicide.", "In all 26 whole reactions that were checked against tabulated enthalpies (of metal halides, carbonyls and RuO₄), all four methods put the way from the gaseous precursor to the film too far uphill, by a mean 1.6 to 1.9 eV a molecule (47% to 57% of the mean size). Their spread doesn't show this error, and how it's shared among the steps is unknown.", "A random 162 steps were searched again on PET-MAD alone, about three times as hard and from another seed. In rev-vdW-DF2 its top was over 0.1 eV lower (about 14% of a typical barrier) in 24, and that much higher in 11. Only 10 of the lower ones were converged saddles that lead to the products, and those were at most 0.5 eV lower.", "As a test of the program alone, VASP made r²SCAN+rVV10 single points on the same structures for 1099 steps of smaller fragments without spin. Its barriers differed from our DFT code's by a mean 0.004 eV (0.6% of their mean size), and by at most 0.03."], "outcome": "The top is a saddle that was converged on DFT's forces, with a negative curvature along its mode. DFT relaxations from its two sides gave the structures before and after it. Those could stop at 0.05 eV/Å, so either may be a shelf and no true minimum. The Al–C distance is already 2.58 Å in the minimum before this saddle, which is past what counts as a bond. DFT also followed that first stretch, and its top lies 0.10 eV lower in rev-vdW-DF2.", "top_above_the_reactants_eV": {"rev-vdW-DF2": 0.28, "r²SCAN+rVV10": 0.37, "optB88-vdW": 0.31, "RPBE": 0.39, "range": "0.11 eV, 33% of their mean size (0.09 eV without RPBE)"}, "rates": {"about": "By transition-state theory, at kT/h over the highest in free energy of the top and the two sides, with no tunnelling, diffusion or count of equivalent paths. Where two fragments meet, a constant is per site, and is to be multiplied by both coverages. The adsorbate's atoms vibrate harmonically on a rigid slab, with imaginary modes and those under 50 cm⁻¹ raised to that, which understates the entropy of what is loosely bound.", "°C": [200, 300, 400], "forward": {"rev-vdW-DF2_zero_point_change_to_the_top_eV": 0.05, "rev-vdW-DF2_prefactor_over_the_top_at_300_°C_per_s": "1.1e+13", "log10_rate_constant_per_s": {"rev-vdW-DF2": [9.5, 10.1, 10.6], "r²SCAN+rVV10": [8.5, 9.3, 9.9], "optB88-vdW": [9.2, 9.9, 10.4], "RPBE": [8.3, 9.2, 9.8], "range": [1.2, 0.9, 0.8], "range_without_RPBE": [1.0, 0.8, 0.7]}}, "backward": {"rev-vdW-DF2_zero_point_change_to_the_top_eV": 0.06, "rev-vdW-DF2_prefactor_over_the_top_at_300_°C_per_s": "4.4e+12", "log10_rate_constant_per_s": {"rev-vdW-DF2": [-1.7, 0.8, 2.5], "r²SCAN+rVV10": [-2.9, -0.2, 1.7], "optB88-vdW": [-0.7, 1.6, 3.2], "RPBE": [0.2, 2.4, 3.9], "range": [3.1, 2.6, 2.2], "range_without_RPBE": [2.2, 1.8, 1.5]}}}, "in_rev-vdW-DF2": {"apart": {"Al(CH3CH(CH2)CH3)3Cl*": "H to 1 Rh (×2); Cl to 1 Al", "Al(CH3CH(CH2)CH3)2Cl*": "Al to 1 Al and 1 Rh; Cl to 1 Al and 1 Rh", "CH3CH(CH2)CH3*": "C to 1 Rh"}, "along_the_path": {"before": {"eV_against_the_top_on_the_structures_mesh": -0.18, "parting_Al1–C28_Å": 2.58, "bonded": "C to 1 Rh; Cl to 1 Rh"}, "top": {"eV_against_the_top_on_the_structures_mesh": 0.0, "parting_Al1–C28_Å": 3.06, "bonded": "C to 1 Rh; H to 1 Rh; Cl to 1 Rh"}, "after": {"eV_against_the_top_on_the_structures_mesh": -1.01, "parting_Al1–C28_Å": 4.14, "bonded": "Al to 1 Rh; C to 1 Rh; Cl to 1 Rh"}}, "at_the_top": {"bonds_to_the_slab_Å": {"C28–Rh(s)": [2.19], "H32–Rh(s)": [1.98], "Cl41–Rh(s)": [2.75]}, "own_bonds_Å": {"Al1–C2": 1.99, "C2–C5": 1.53, "C5–C7": 1.53, "C5–C11": 1.53, "Al1–C15": 1.97, "C15–C18": 1.54, "C18–C20": 1.53, "C18–C24": 1.53, "C28–C31": 1.55, "C31–H32": 1.15, "C31–C33": 1.53, "C31–C37": 1.53, "Al1–Cl41": 2.21}, "bader_charge_e": -0.29, "bader_charges_e": {"Al1": 2.19, "C2": -0.71, "C5": 0.07, "C7": 0.01, "C11": 0.01, "C15": -0.68, "C18": 0.09, "C20": 0.02, "C24": 0.03, "C28": -0.18, "C31": 0.06, "C33": 0.02, "C37": 0.02, "Cl41": -0.78}, "work_function_eV": {"clean": 5.02, "with_it": 4.4}, "d_band_centre_of_the_bonded_atoms_when_clean_eV": -1.62, "largest_move_of_a_slab_atom_Å": 0.2, "wavenumbers_cm-1": "59i 32 37 38 42 54 58 65 74 80 94 103 105 109 122 122 157 173 192 201 237 245 254 260 263 274 285 324 347 373 380 383 385 392 412 424 550 585 613 631 650 658 799 809 813 872 892 899 919 929 932 938 941 946 988 994 998 1030 1058 1063 1079 1135 1143 1146 1155 1157 1159 1182 1187 1237 1239 1248 1266 1302 1314 1340 1342 1344 1359 1362 1363 1373 1383 1419 1421 1422 1428 1428 1431 1435 1440 1443 1444 1447 1450 1451 2374 2535 2846 2867 2883 2892 2900 2904 2911 2912 2913 2923 2928 2936 2960 2970 2971 2977 2982 2985 2986 2990 2992 2996 2999 3001 3005", "structure_Å": "Al1 0.00 0.00 3.24; C2 0.67 -1.87 3.31; H3 0.06 -2.53 2.67; H4 0.37 -2.12 4.35; C5 2.15 -2.24 3.13; H6 2.39 -2.14 2.03; C7 3.11 -1.33 3.89; H8 4.15 -1.64 3.73; H9 3.03 -0.28 3.55; H10 2.90 -1.36 4.97; C11 2.38 -3.71 3.50; H12 1.70 -4.37 2.94; H13 3.42 -4.02 3.29; H14 2.19 -3.87 4.58; C15 -1.04 0.72 4.75; H16 -1.97 0.14 4.87; H17 -0.41 0.44 5.62; C18 -1.36 2.22 4.83; H19 -0.41 2.78 4.73; C20 -2.28 2.67 3.70; H21 -3.26 2.16 3.75; H22 -2.47 3.76 3.74; H23 -1.84 2.46 2.71; C24 -1.97 2.59 6.19; H25 -1.30 2.31 7.02; H26 -2.16 3.67 6.27; H27 -2.92 2.06 6.34; C28 -2.72 -0.86 2.14; H29 -1.79 -1.29 2.55; H30 -2.81 0.16 2.53; C31 -3.89 -1.71 2.68; H32 -4.49 -2.17 1.81; C33 -4.90 -0.87 3.46; H34 -4.42 -0.46 4.36; H35 -5.27 -0.02 2.86; H36 -5.77 -1.47 3.77; C37 -3.40 -2.91 3.49; H38 -4.24 -3.55 3.81; H39 -2.87 -2.56 4.39; H40 -2.71 -3.54 2.90; Cl41 1.23 1.65 2.43; Rh(s) -2.34 -0.68 0.00; Rh(s) -4.70 -2.35 -0.15; Rh(s) 0.21 1.12 -0.07"}}, "notes": ["Whatever has over nine atoms other than H is in a wider cell than the rest. Each energy is taken against its own cell's clean slab."], "run_times": ["a search for a fragment's poses with the learned potential PET-MAD (153 atoms): 748 s on 16 vCPUs (AMD EPYC).", "a search for a step's saddles with the learned potential PET-MAD (153 atoms): 1,912 s on 16 vCPUs (AMD EPYC).", "rev-vdW-DF2 search for a saddle and its ends in our DFT code, with the learned potential PET-MAD choosing the steps, 5 runs (153 atoms): 995 to 5,303 s each on 16 vCPUs (AMD EPYC, Intel Xeon).", "rev-vdW-DF2 relaxation of a slab in our DFT code (112 atoms): 67 s on 16 vCPUs (AMD EPYC).", "rev-vdW-DF2 single point on a slab in our DFT code, with a search for lower electronic states, 3 runs (112 to 153 atoms): 45 to 396 s each on 16 vCPUs (AMD EPYC).", "r²SCAN+rVV10 single point on a slab in our DFT code, with a search for lower electronic states, 2 runs (112 to 153 atoms): 139 to 187 s each on 16 vCPUs (AMD EPYC).", "optB88-vdW single point on a slab in our DFT code, with a search for lower electronic states, 2 runs (112 to 153 atoms): 38 to 60 s each on 16 vCPUs (AMD EPYC).", "RPBE single point on a slab in our DFT code, with a search for lower electronic states, 2 runs (112 to 153 atoms): 45 to 48 s each on 16 vCPUs (AMD EPYC).", "searches for saddles and their ends with a learned potential, and not DFT (153 atoms): 31 s on one shared H100.", "rev-vdW-DF2 force constants of an adsorbate by finite differences in our DFT code, 7 runs (153 atoms): 729 to 1,395 s each on 16 vCPUs (AMD EPYC)."]}